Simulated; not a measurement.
{"formula": "Cs2B2S7", "space_group": "C2/c", "property": "electric field gradients and quadrupole couplings", "method": {"name": "r²SCAN+rVV10", "program": "dft", "known_error": "In our tests on 74 crystals, 83 quadrupole couplings of various elements lay typically 10% from the measured ones, and within 25% four times in five, though small ones can be far off."}, "notes": ["The gradients are for atoms at rest. Vzz is the tensor's principal value of largest size. A coupling is the size of eQVzz/h, for the isotope's tabulated quadrupole moment Q (Stone, IAEA, INDC(NDS)-0833, 2021). A site's number counts its element's sites in the structure's order.", "The remaining notes are on the crystal's structure and ground state.", "The gap in r²SCAN+rVV10 is typically 20 to 30% too narrow, by our tests."], "caution": "Some of these results are doubtful; see the notes after them.", "values": {"sites": {"Cs": {"Vzz_1e21_V_per_m2": 3.98, "asymmetry": 0.49, "isotope": "133Cs", "quadrupole_coupling_size_MHz": 0.33, "highest_NQR_line_MHz": 0.069}, "B": {"Vzz_1e21_V_per_m2": -0.22, "asymmetry": 0.95, "Vzz_axis": "at 22° to its shortest bond (to S)", "isotope": "11B", "quadrupole_coupling_size_MHz": 0.22, "highest_NQR_line_MHz": 0.126}, "S1": {"Vzz_1e21_V_per_m2": 12.6, "asymmetry": 0.91, "isotope": "33S", "quadrupole_coupling_size_MHz": 21.1, "highest_NQR_line_MHz": 11.9}, "S2": {"Vzz_1e21_V_per_m2": 24.6, "asymmetry": 0.82, "isotope": "33S", "quadrupole_coupling_size_MHz": 41.3, "highest_NQR_line_MHz": 22.8}, "S3": {"Vzz_1e21_V_per_m2": 24.3, "asymmetry": 0.77, "isotope": "33S", "quadrupole_coupling_size_MHz": 40.7, "highest_NQR_line_MHz": 22.3}, "S4": {"Vzz_1e21_V_per_m2": 23.5, "asymmetry": 0.85, "isotope": "33S", "quadrupole_coupling_size_MHz": 39.4, "highest_NQR_line_MHz": 21.9}}}, "structure": {"cell": {"a": 15.491, "b": 7.327, "c": 12.464, "beta": 125.09}, "sites": [["Cs", "8f", 0.1054, 0.2429, 0.0207], ["B", "8f", 0.1153, 0.2688, 0.3529], ["S", "4e", 0, 0.4358, 0.25], ["S", "8f", 0.0755, 0.0322, 0.2707], ["S", "8f", 0.1389, 0.2781, 0.5215], ["S", "8f", 0.2257, 0.3745, 0.3493]], "relaxed_in": "r²SCAN+rVV10", "starting_structure": "a guess, made by putting other elements into another crystal's structure, and relaxing or resizing it with learned potentials"}, "ground_state": {"method": "r²SCAN+rVV10", "program": "dft", "energy_above_hull_meV_per_atom": 10, "magnetic_order": "none"}, "notes_on_the_results": {"notes": ["By Löwdin's projections, B's p orbital along the axis of Vzz holds 0.80 electrons, and the two across it 0.78 each on average. These counts move charge from anions to cations, so they compare only between sites with like neighbours, and to about 0.03 electron. In our tests an imbalance of under 0.2 electron followed the gradient poorly.", "Where the asymmetry is near 1, Vzz's sign and axis say little."]}, "run_times": {"this_property": ["r²SCAN+rVV10 single point with electric field gradients (22 atoms, 72 k-points): 8 s on 16 vCPUs (AMD EPYC).", "r²SCAN+rVV10 single point (22 atoms, 72 k-points): 17 s on 16 vCPUs (Intel Xeon).", "Together these used 6.7 vCPU-minutes."]}}